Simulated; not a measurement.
{"formula": "Zr8Co2Zn", "space_group": "C2/m", "property": "optical response and colour of a metal", "method": {"name": "r²SCAN", "program": "dft", "known_error": "In our tests on 21 metals, its reflectance near 633 nm missed the measured one by 4 percentage points in the median, but by 19 to 28 in copper, TiN and AuAl₂, and in an earlier test by 38 in VN."}, "notes": ["The spectrum is that of independent particles, without local fields or spin–orbit coupling. The free electrons' damping isn't calculated, but taken as 0.1 eV. The transitions between bands are smeared by 0.1 eV, and their lifetimes, which would smooth peaks and dips, are left out.", "A reflectance is a flat surface's at normal incidence, and the colour is that of its mirror reflection in daylight. They and ε are means over polarisations. The film is free-standing and has that mean ε, and the sunlight is AM1.5G. The sphere is far smaller than the wavelength, and a value for a range is a mean over photon energy.", "The lowest plasmon is taken as the first energy at which ε₁ rises through zero with an ε₂ under 2, or under 5 if that zero is sharp. The strongest peak of energy loss can lie far higher. Over 8 eV ε₁ often grazes zero, so the plasmon can be many eV wide, and another zero could have counted. Its energy hasn't been tested against measurement.", "The remaining notes are on the crystal's structure and ground state.", "r²SCAN puts the magnetic metals Cr, Fe and Co too low in energy beside many of their compounds, so one that has been made can seem unstable, most of all where that element is among its competing phases."], "values": {"unscreened_plasma_energy_of_free_electrons_eV": 2.44, "least_unscreened_plasma_energy_over_polarisations_eV": 2.06, "polarisation_of_plasmon_and_onset": "in the direction in which the crystal conducts best", "lowest_plasmon_eV": 15.83, "interband_onset_eV": null, "reflectance_percent": {"450 nm": 55, "550 nm": 55, "633 nm": 57, "650 nm": 57}, "permittivity_at_633_nm": {"ε1": 1.5, "ε2": 26}, "interband_ε2": {"0.5 eV": 66, "0.75 eV": 53, "1 eV": 43, "1.25 eV": 38, "1.5 eV": 34, "2 eV": 25, "3 eV": 19, "5 eV": 8.2}, "colour_CIELAB": {"L*": 79, "a*": 1, "b*": 0, "C*": 1}, "sunlight_absorbed_by_an_opaque_piece_percent": 41, "daylight_through_a_10_nm_film_percent": 18, "width_of_hyperbolic_range_eV": 0.0, "absorption_of_a_small_sphere_in_water_um2_per_um3": {"400 to 700 nm": 12, "700 to 1350 nm": 3.9}, "mean_interband_ε2_from_800_to_2500_nm": 45}, "structure": {"cell": {"a": 15.7, "b": 4.643, "c": 6.157, "beta": 99.89}, "sites": [["Zr", "4i", 0.0907, 0, 0.4458], ["Zr", "4i", 0.1734, 0, 0.9633], ["Zr", "4i", 0.3075, 0, 0.6702], ["Zr", "4i", 0.4605, 0, 0.2512], ["Co", "4i", 0.2928, 0, 0.2687], ["Zn", "2a", 0, 0, 0]], "relaxed_in": "r²SCAN", "starting_structure": "a calculated one from the Alexandria database"}, "ground_state": {"method": "r²SCAN", "program": "dft", "energy_above_hull_meV_per_atom": 78, "magnetic_order": "none"}, "notes_on_the_results": {"notes": ["The free electrons' plasma energy is 2.44 eV (3.0 along c, 2.1 along b and 2.1 perpendicular to the bc plane). The plasmon is given for light polarised in the direction in which the crystal conducts best. That polarisation's ε₁ first rises through zero at 0.36 eV, but with an ε₂ of 80 that is too damped to count as a plasmon. The lowest zero that is sharp, or has little loss, is the plasmon at 15.83 eV.", "For light polarised in the direction in which the crystal conducts best, the ε₂ of the transitions between bands is already over 1 at 0.3 eV, the lowest energy that is looked at, so no onset is given. A clear window, in which it stays under 1 just above the plasmon, is looked for only where the plasmon lies under 5 eV.", "At 633 nm, by axis, ε is −0.59 + 26i at 35° from a, 1.7 + 24i at 25° from c and 3.3 + 28i along b. Depending on the polarisation, the reflectance runs from 55 to 58%, a contrast of 3 points.", "The absorption of a small sphere of it in water has no strong, clear peak between 0.5 and 5 eV, but rises to 65 μm² per μm³ by 5 eV. The sphere's plasmon needs ε₁ near −3.5 and a small ε₂.", "From 1.60 eV to 2.21 eV, ε₁ is negative for one polarisation and positive for another, and that is the widest of several such stretches. But to count as hyperbolic it has to be larger in size than ε₂ in both, and no such range is 0.05 eV wide. Within that stretch it comes nearest at 2.04 eV, where ε is −0.68 + 24i at 38° from a and 2.6 + 23i at 29° from c."]}, "run_times": {"this_property": ["r²SCAN single point with independent-particle optics (11 atoms, 288 k-points, 144-point k-mesh for the optics, 186 bands, k·p interpolation between the k-points): 49 s on 16 vCPUs (Intel Xeon)."]}}